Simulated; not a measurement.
{"formula": "Cr7C3", "space_group": "Pnma", "property": "a structure, formation energy and energy above competing phases from up to four learned potentials", "method": {"name": "a look by learned potentials, starting from the crystal as relaxed in r²SCAN", "program": "UPET 0.3.1; MACE 0.3.16; ASE 3.30", "run_in": "the learned potential PET-OMATPES", "as_run": ["Learned potentials relaxed the crystal again, with its symmetry kept, so the structure and all values here come from their relaxations and not from DFT's. They give no moments and no gap. This is PET-OMATPES's structure."], "in_general": "Up to four learned potentials, and not DFT, relax the crystal, its elements and its likeliest competing phases: PET-MAD 1.6 and PET-OMATPES, which learned r²SCAN, and PET-OMat and MACE-MPA-0, which learned PBE. The first that suits it gives the values. None has dispersion or tells magnetic orders apart. For nine in ten dense, nonmagnetic crystals, volume was within 1% of r²SCAN's, and energy above competing phases within 25 meV per atom. ASE relaxes each structure, and our own scripts compare their energies. A gas is taken as a solid, with a fixed correction to r²SCAN's gas in the potentials that learned that functional.", "caveats": ["In our tests against r²SCAN, PET-OMATPES's formation energies were typically 0.2 eV too low for each Cr (with a scatter of 0.15)."]}, "notes": ["potential | learned from | space group | volume (Å³ per atom) | formation energy (eV per atom) | height above the lowest mixture (meV per atom) | height above the formula's lowest other listed structure (meV per atom)", "In our tests against r²SCAN, PET-OMATPES's formation energies were typically 0.2 eV too low for each Cr (with a scatter of 0.15).", "Fixed settings of the potentials' relaxations of a crystal and its competing phases, unless a run says otherwise: BFGS moves the atoms and the cell together, in steps of up to 0.15 Å, until the forces are under 0.003 eV/Å or ten energies in a row lie within 0.04 meV per atom. It stops after 300 steps, or fewer in a cell of over 20 atoms, and has then settled only if its energy moved by under 2 meV per atom in the last fifth of those steps."], "values": {"volume_in_a_learned_potential_at_its_own_relaxed_structure_in_Å³_per_atom": 9.22, "formation_energy_in_a_learned_potential_at_its_own_relaxed_structures_in_eV_per_atom": -0.103, "energy_above_competing_phases_in_a_learned_potential_at_its_own_relaxed_structures_in_meV_per_atom": -6}, "structure": {"cell": {"a": 4.5, "b": 6.944, "c": 11.962}, "sites": [["Cr", "4c", 0.0566, 0.25, 0.1236], ["Cr", "4c", 0.2561, 0.25, 0.7027], ["Cr", "4c", 0.2705, 0.25, 0.914], ["Cr", "8d", 0.0483, 0.0642, 0.3103], ["Cr", "8d", 0.2526, 0.0666, 0.5171], ["C", "4c", 0.458, 0.25, 0.063], ["C", "8d", 0.035, 0.032, 0.8486]], "relaxed_in": "r²SCAN", "starting_structure": "a measured one from the Crystallography Open Database"}, "notes_on_the_results": {"notes": ["Learned potentials relaxed the crystal again, with its symmetry kept, so the structure and all values here come from their relaxations and not from DFT's. They give no moments and no gap. This is PET-OMATPES's structure.", "Relaxed Cr₇C₃: space group Pnma, 40 atoms in the primitive cell, 9.22 Å³ per atom, 7.21 g/cm³", "{\"group\": \"Pnma\", \"cell\": {\"a\": 4.489, \"b\": 6.878, \"c\": 11.942}, \"sites\": [[\"Cr\", \"4c\", 0.0513, 0.25, 0.1269], [\"Cr\", \"4c\", 0.2402, 0.25, 0.7038], [\"Cr\", \"4c\", 0.2532, 0.25, 0.9157], [\"Cr\", \"8d\", 0.0539, 0.0656, 0.312], [\"Cr\", \"8d\", 0.2513, 0.0673, 0.522], [\"C\", \"4c\", 0.4576, 0.25, 0.0617], [\"C\", \"8d\", 0.037, 0.0325, 0.8436]]}", "Neighbours: Cr1 and Cr4 have 3 C at 1.98 to 2.02 Å and 11 Cr at 2.54 to 2.69 Å. Cr2 and Cr5 have 4 C (2 at 2.07 to 2.08 and 2 at 2.42 to 2.43 Å, the nearest two 92 to 147° apart) and 11 Cr at 2.47 to 2.71 Å. Cr3 has 3 C (1 at 1.97 and 2 at 1.98 Å) and 12 Cr at 2.53 to 2.71 Å. C1 and C2 have 8 Cr (6 at 1.97 to 2.08 and 2 at 2.42 to 2.43 Å).", "PET-OMATPES | r²SCAN | Pnma | 9.22 | −0.103 | −6 | −2", "PET-OMat | PBE | Pnma | 9.36 | −0.132 | −37 | −2", "MACE-MPA-0 | PBE | Pnma | 9.32 | −0.105 | −23 | 1", "Each potential's energies are on its own scale. It relaxed the elements too, and the listed phases that were likeliest to compete: 3 compounds of other formulas and one other structure of this formula. In PET-OMATPES the energy above these competing phases is −6 meV per atom, which is the height above the mixture. The crystal lies within 5 meV per atom of the lowest other listed structure in that potential, which counts as a tie.", "PET-MAD is left out, since it learned from calculations without spin. Given the above, the following numbers count as no result, and can be far off. PET-MAD gave a volume of 9.31 Å³ per atom, a formation energy of −0.104 eV per atom, a height of −11 meV per atom above the lowest mixture and a height of 0 meV per atom above the formula's lowest other listed structure.", "In PET-OMATPES, MACE-MPA-0 and PET-MAD, the lowest mixture is 75% Cr₃C₂ (from the Materials Project, space group Pnma) and 25% elemental Cr (space group Im-3m), by atoms. In PET-OMat, it is 90% Cr₂C (structure by analogy, space group Pbcn) and 10% elemental Cr (space group Im-3m), by atoms. In each potential, the formula's lowest other listed structure is Cr₇C₃ (from the Materials Project, space group P6_3mc).", "Relaxing the crystal took 16 steps in PET-OMATPES (from PET-OMat's result), 21 steps in PET-OMat and 20 steps in MACE-MPA-0."]}, "run_times": {"this_calculation": ["The learned potentials MACE-MPA-0, PET-MAD, PET-OMat and PET-OMATPES, relaxation in each, 10 runs: from 23 s (1 atom) to 65 s (80 atoms) on 4 vCPUs, summing to 6.7 min."]}}